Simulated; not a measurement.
{"formula": "ZrMn6Ge6", "space_group": "P6/mmm", "property": "electric field gradients and quadrupole couplings", "method": {"name": "r²SCAN", "program": "dft", "known_error": "In our tests on 74 crystals, none a known magnet or with a U, 83 quadrupole couplings lay typically 10% from the measured ones, but small ones can be far off, and in four salts with nearly degenerate d orbitals Fe's Mössbauer splittings were mostly 1.6 to 3 times too large."}, "notes": ["The gradients are for atoms at rest. Vzz is the tensor's principal value of largest size. A coupling is the size of eQVzz/h, for the isotope's tabulated quadrupole moment Q (Stone, IAEA, INDC(NDS)-0833, 2021). A site's number counts its element's sites in the structure's order.", "The gradients are those of the magnetic state, whose order, uneven filling of the orbitals or slight distortion can give a site a gradient or an asymmetry that the structure's symmetry forbids. Where it makes a site's atoms differ, the largest is given. An NQR line leaves out the hyperfine field of that order, which would split it.", "The remaining notes are on the crystal's structure and ground state.", "r²SCAN can give a metal moments that are too large, or that the real one lacks, and can choose the wrong order."], "caution": "Some of these results are doubtful; see the notes after them.", "structure": {"cell": {"a": 5.104, "c": 8.147}, "sites": [["Zr", "1a", 0, 0, 0], ["Mn", "6i", 0.5, 0, 0.2499], ["Ge", "2c", "1/3", "2/3", 0], ["Ge", "2d", "1/3", "2/3", 0.5], ["Ge", "2e", 0, 0, 0.3393]], "relaxed_in": "r²SCAN", "starting_structure": "a measured one from the Crystallography Open Database"}, "values": {"sites": {"Zr": {"Vzz_1e21_V_per_m2": -1.38, "asymmetry": 0.0, "isotope": "91Zr", "quadrupole_coupling_size_MHz": 5.86, "highest_NQR_line_MHz": 1.76}, "Mn": {"Vzz_1e21_V_per_m2": -4.78, "asymmetry": 0.38, "Vzz_axis": "at right angles to c", "isotope": "55Mn", "quadrupole_coupling_size_MHz": 38.1, "highest_NQR_line_MHz": 11.1}, "Ge1": {"Vzz_1e21_V_per_m2": -10.5, "asymmetry": 0.0, "isotope": "73Ge", "quadrupole_coupling_size_MHz": 49.8, "highest_NQR_line_MHz": 8.31}, "Ge2": {"Vzz_1e21_V_per_m2": -17.7, "asymmetry": 0.0, "isotope": "73Ge", "quadrupole_coupling_size_MHz": 83.7, "highest_NQR_line_MHz": 13.9}, "Ge3": {"Vzz_1e21_V_per_m2": -2.56, "asymmetry": 0.0, "isotope": "73Ge", "quadrupole_coupling_size_MHz": 12.1, "highest_NQR_line_MHz": 2.02}}}, "ground_state": {"method": "r²SCAN", "program": "dft", "energy_above_hull_meV_per_atom": 4, "magnetic_order": "antiferromagnetic"}, "notes_on_the_results": {"notes": ["By Löwdin's projections, Mn's d orbitals hold 5.91 electrons, and dxy + dx²−y² − (dxz + dyz)/2 − dz² is −0.08, with z along the axis of Vzz. These counts move charge from anions to cations, so they compare only between sites with like neighbours, and to about 0.03 electron. A positive imbalance makes Vzz more positive, but uneven p orbitals, which aren't counted, often outweigh it.", "At Zr, Ge1, Ge2 and Ge3, a coarser mesh of k-points may change the gradient by up to a quarter, or by 0.04 × 10²¹ V/m² where it is small."]}, "run_times": {"this_property": ["r²SCAN single point with electric field gradients, 2 runs (26 atoms, spin-polarised): 20 s (192 k-points) and 47 s (400 k-points) on 16 vCPUs (AMD EPYC).", "r²SCAN single point (26 atoms, 300 k-points, spin-polarised): 34 s on 16 vCPUs (AMD EPYC).", "Together these used 27 vCPU-minutes."]}}